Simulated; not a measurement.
{"formula": "La2Rh5Cu2Sb", "space_group": "P4/mbm", "property": "orbital make-up of the electronic states", "method": {"name": "r²SCAN, with Löwdin's projections of the states", "program": "our DFT code", "known_error": "In our tests on 61 crystals, our DFT code and VASP agreed within 0.05 eV on a centre and 1 point on a share nine times in ten, but another choice of orbitals often changes a share by 10 to 60% of itself, and typically moves a centre by 0.1 eV, or by 0.3 for an early metal's d and 0.7 for a metal's p."}, "notes": ["Our DFT code projects the states on free atoms' orbitals, made orthogonal by Löwdin's method, and our own script averages over energy, so counts and shares are approximate.", "A shell's centre is the mean energy of the middle 80% of its filled states, over all its element's atoms, and its marks are the means around their 10% and 90% points. Its count includes its share of the bonds, so a formally empty shell has one too.", "Energies are from the Fermi level, and states are counted down to −12 eV, or −17 for La 5d, Sb 5s and Sb 5p. A shell may have gaps between its marks, so its centre is a mean and needn't be a level. Weight in a distant band can pull a mark far out, and the centre too.", "Densities of states are of both spins, and are converged to about 5%, except beside narrow peaks and in dips. Those at the Fermi level are averaged over about 0.1 eV, so beside a steep edge they take in its tail.", "The rest of the states lies in shells that aren't named, such as most elements' outer s, or in no orbital, as between the atoms. Most metals' empty p shells aren't projected on, so their neighbours' counts and shares take in part of that weight.", "The d shell of La is wide enough to take in part of the neighbours' states, so its weight in the filled states and at the Fermi level can be too high.", "The f shell of La is empty in the free atom, so its count is mixed in from other states, and its weight in the filled states and at the Fermi level depends much on the projection.", "These states are calculated without spin–orbit coupling, which would split Sb 5p."], "values": {"filled_shells": {"La 5d": {"electrons_per_atom": 2.3, "centre_eV": -2.8, "lower_mark_eV": -5.0, "upper_mark_eV": -0.9}, "La 4f": {"electrons_per_atom": 0.3, "centre_eV": -1.78, "lower_mark_eV": -3.8, "upper_mark_eV": -0.4}, "Rh 4d": {"electrons_per_atom": 8.4, "centre_eV": -2.01, "lower_mark_eV": -4.0, "upper_mark_eV": -0.6}, "Cu 3d": {"electrons_per_atom": 9.6, "centre_eV": -3.06, "lower_mark_eV": -4.1, "upper_mark_eV": -1.4}, "Sb 5s": {"electrons_per_atom": 1.5, "centre_eV": -10.02, "lower_mark_eV": -10.6, "upper_mark_eV": -6.0}, "Sb 5p": {"electrons_per_atom": 3.3, "centre_eV": -3.71, "lower_mark_eV": -5.5, "upper_mark_eV": -1.0}}, "states_at_the_fermi_level_per_eV_per_atom": 0.68, "mean_states_per_eV_per_atom_in_ranges_from_the_fermi_level": {"−1.5 to 0 eV": 1.41, "−0.3 to 0 eV": 0.87, "0 to 0.3 eV": 0.49, "0 to 1.5 eV": 0.37}, "shares_at_the_fermi_level_percent": {"Rh 4d": 64, "Cu 3d": 8, "La 5d": 8, "Sb 5p": 7, "La 4f": 2, "Sb 5s": 1, "the rest": 10}, "states_at_the_fermi_level_per_eV_per_atom_of_its_element": {"La 5d": 0.26, "La 4f": 0.052, "Rh 4d": 0.87, "Cu 3d": 0.28, "Sb 5s": 0.048, "Sb 5p": 0.48}}, "structure": {"cell": {"a": 9.529, "c": 3.815}, "sites": [["La", "4g", 0.1742, 0.6742, 0], ["Rh", "2c", 0, 0.5, 0.5], ["Rh", "8j", 0.0687, 0.2094, 0.5], ["Cu", "4g", 0.3774, 0.8774, 0], ["Sb", "2a", 0, 0, 0]], "relaxed_in": "r²SCAN", "starting_structure": "a calculated one from the Alexandria database"}, "ground_state": {"method": "r²SCAN", "program": "our DFT code", "energy_above_hull_meV_per_atom": 40, "magnetic_order": "none"}, "notes_on_the_results": {"notes": ["Within 1.5 eV of the Fermi level the density of states, per eV and atom and averaged over about 0.1 eV, is highest (1.99) at −1.30 eV. Within 1.5 eV of the Fermi level it is lowest (0.25) at +0.80 eV."]}, "run_times": {"this_property": ["Our DFT code, r²SCAN single point with density of states (20 atoms, 144 k-points, 833-point k-mesh for the density of states): 87 s on 16 vCPUs (Intel Xeon)."]}}